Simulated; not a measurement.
{"formula": "Mg2AuIn", "space_group": "P4/mmm", "property": "relaxed structure and formation energy", "method": {"name": "r²SCAN", "program": "dft", "known_error": "On alloys and other crystals with few anions or none in our tests, it missed measured formation enthalpies by 0.05 eV per atom and volumes by 1.5% on average. Its competing phases and elements may have used any of our builds. Put on one zero, their energies agreed within 0.13 meV per atom in nine of ten, but about one magnetic run in fifty ended in another state."}, "notes": ["A learned potential took the relaxation's first steps, and DFT finished it. No distortion of lower symmetry was looked for, except any that an order of spins or orbitals brings, so the crystal may be unstable against one.", "The values with spin–orbit coupling rest on a further run, with no atom moved. All the others leave it out.", "The hull is built from a list of measured and predicted phases of these elements, in the same method. Most of those were relaxed by a learned potential and then loosely by DFT, which in a few left the potential's cell as it was.", "In our tests the cohesive energies of 22 transition metals missed by 0.4 eV per atom on average, and a compound carries its elements' errors in proportion.", "The states at the Fermi level are averaged over about 0.1 eV.", "The formation energy is relative to hcp Mg, fcc Au and tetragonal In.", "Our list of phases has no other structure of this formula, so none was compared."], "structure": {"cell": {"a": 3.276, "c": 7.503}, "sites": [["Mg", "2g", 0, 0, 0.2129], ["Au", "1c", 0.5, 0.5, 0], ["In", "1d", 0.5, 0.5, 0.5]], "relaxed_in": "r²SCAN", "before_relaxation": {"source": "a calculated one from the Alexandria database", "space_group": "P4/mmm", "cell": {"a": 3.339, "c": 7.484}, "sites": [["Mg", "2g", 0, 0, 0.2106], ["Au", "1c", 0.5, 0.5, 0], ["In", "1d", 0.5, 0.5, 0.5]]}}, "values": {"formation_energy_eV_per_atom": -0.379, "energy_above_hull_meV_per_atom": 20, "cohesive_energy_eV_per_atom": 2.69, "band_gap_eV": 0.0, "states_at_fermi_level_per_eV_per_atom": 0.31, "unenhanced_sommerfeld_coefficient_mJ_per_K2_per_mol_of_atoms": 0.72, "density_g_per_cm3": 7.43, "volume_Å3_per_atom": 20.13, "magnetic_order": "none", "formation_energy_with_spin_orbit_eV_per_atom": -0.386, "band_gap_with_spin_orbit_eV": 0.0, "states_at_fermi_level_with_spin_orbit_per_eV_per_atom": 0.32, "dimensions_of_bonding": 3, "is_polar": false, "nearest_neighbours_Å": {"Mg–Au": 2.81, "Mg–In": 3.16}, "neighbours": {"Mg": "4 Au at 2.81 Å, 4 In at 3.16 Å and 5 Mg (1 at 3.20 and 4 at 3.28 Å)", "Au": "8 Mg at 2.81 Å and 4 Au at 3.28 Å", "In": "8 Mg at 3.16 Å and 4 In at 3.28 Å"}, "shortest_distances_of_other_pairs_Å": {"Au–In": 3.75}, "lowest_mixture_of_other_formulas": [{"formula": "MgAuIn", "space_group": "F-43m", "share_of_atoms": 0.5, "formation_energy_eV_per_atom": -0.464, "structure_is_from": "Alexandria"}, {"formula": "Mg3Au", "space_group": "P6_3cm", "share_of_atoms": 0.333, "formation_energy_eV_per_atom": -0.434, "structure_is_from": "the Materials Project"}, {"formula": "MgIn", "space_group": "P4/mmm", "share_of_atoms": 0.167, "formation_energy_eV_per_atom": -0.136, "structure_is_from": "the Materials Project"}], "energy_above_that_mixture_meV_per_atom": 20}, "notes_on_the_results": {"notes": ["The relaxed crystal is itself among the listed phases, one from Alexandria.", "No lower state came from starting with parallel or opposed spins."]}, "run_times": {"relaxation_and_ground_state": ["The learned potential PET-MAD, first guess at the structure, which DFT may not use (4 atoms): 12 s on 4 vCPUs (AMD EPYC).", "r²SCAN single point, 10 runs: from 6 s (4 atoms, 384 k-points, light settings) to 15 s (8 atoms, 192 k-points, spin-polarised, light settings) on 4 vCPUs (AMD EPYC), summing to 90 s.", "r²SCAN relaxation (4 atoms, 486 k-points, 8 steps): 13 s on 4 vCPUs (AMD EPYC).", "r²SCAN relaxation (4 atoms, 2,700 k-points, 8 steps): 19 s on 16 vCPUs (AMD EPYC).", "r²SCAN single point with band energies (4 atoms, 576 k-points, bands at 228 k-points): 10 s on 4 vCPUs (AMD EPYC).", "r²SCAN single point with density of states (4 atoms, 2,000 k-points): 15 s on 4 vCPUs (AMD EPYC).", "r²SCAN+SOC single point with density of states (4 atoms, 2,000 k-points): 18 s on 16 vCPUs (AMD EPYC).", "Together these used 19 vCPU-minutes."]}}